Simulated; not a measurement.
{"formula": "Cu3OsCl8", "space_group": "C222", "property": "relaxed structure and formation energy", "method": {"name": "r²SCAN", "program": "dft", "known_error": "On oxides and halides in our tests, it missed measured formation enthalpies by 0.07 eV per atom and volumes by 1% on average. Its competing phases and elements may have used any of our builds. Put on one zero, their energies agreed within 0.13 meV per atom in nine of ten, but about one magnetic run in fifty ended in another state."}, "notes": ["A learned potential took the relaxation's first steps, and DFT finished it. No distortion of lower symmetry was looked for, except any that an order of spins or orbitals brings, so the crystal may be unstable against one.", "The values with spin–orbit coupling rest on a further run, with no atom moved and the spins started along c. All the others leave it out.", "The hull is built from a list of measured and predicted phases of these elements, in the same method. Most of those were relaxed by a learned potential and then loosely by DFT, which in a few left the potential's cell as it was.", "In our tests the cohesive energies of 22 transition metals missed by 0.4 eV per atom on average, and a compound carries its elements' errors in proportion.", "A label such as Cu1 counts that element's sites, in the structure's order.", "The formation energy is relative to fcc Cu, hcp Os and Cl₂ molecules.", "Our list of phases has no other structure of this formula, so none was compared.", "r²SCAN binds monovalent Cu in halides too weakly against divalent Cu and the metal, by 0.3 to 0.5 eV for each Cu atom in our tests against measurement. So it makes the real CuCl, CuBr and CuI unstable, and halides with less Cu too stable.", "Without a U, r²SCAN can turn an insulating oxide or halide with moments into a metal.", "The magnetic orders were compared without spin–orbit coupling, which is strong on Os, and can change which is lowest.", "r²SCAN can give a metal moments that are too large, or that the real one lacks, and can choose the wrong order."], "caution": "Some of these results are doubtful; see the notes after them.", "values": {"formation_energy_eV_per_atom": -0.646, "energy_above_hull_meV_per_atom": 51, "cohesive_energy_eV_per_atom": 3.16, "band_gap_eV": 0.0, "states_at_fermi_level_per_eV_per_atom": 0.27, "unenhanced_sommerfeld_coefficient_mJ_per_K2_per_mol_of_atoms": 0.64, "density_g_per_cm3": 4.36, "volume_Å3_per_atom": 21.1, "magnetic_order": "ferromagnetic", "kind_of_order_is_decided_in_this_method": true, "net_moment_μB_per_formula_unit": 3.0, "formation_energy_with_spin_orbit_eV_per_atom": -0.651, "band_gap_with_spin_orbit_eV": 0.0, "states_at_fermi_level_with_spin_orbit_per_eV_per_atom": 0.35, "dimensions_of_bonding": 3, "is_polar": false, "nearest_neighbours_Å": {"Cu–Cl": 2.27, "Os–Cl": 2.34}, "neighbours": {"Cu1": "6 Cl (2 at 2.27 and 4 at 2.57 Å, the nearest two 180° apart) [CuCl₆ octahedron, uneven bonds, angles 80 to 101°]", "Cu2": "6 Cl (2 at 2.39, 2 at 2.46 and 2 at 2.62 Å) [CuCl₆ octahedron, angles 81 to 101°]", "Os": "6 Cl (4 at 2.34 and 2 at 2.35 Å) [OsCl₆ octahedron]", "Cl1": "3 Cu (1 at 2.27 and 2 at 2.46 Å)", "Cl2": "1 Os at 2.35 Å and 2 Cu at 2.62 Å", "Cl3": "1 Os at 2.34 Å and 2 Cu at 2.39 and 2.57 Å"}, "shortest_distances_of_other_pairs_Å": {"Cu–Cu": 3.48, "Cu–Os": 3.6}, "lowest_mixture_of_other_formulas": [{"formula": "CuCl2", "space_group": "C2/m", "share_of_atoms": 0.75, "formation_energy_eV_per_atom": -0.755, "structure_is_from": "the Materials Project"}, {"formula": "OsCl4", "space_group": "Cmmm", "share_of_atoms": 0.208, "formation_energy_eV_per_atom": -0.625, "structure_is_from": "the Materials Project"}, {"formula": "Os", "share_of_atoms": 0.042}], "energy_above_that_mixture_meV_per_atom": 51}, "structure": {"cell": {"a": 7.042, "b": 9.859, "c": 7.292}, "sites": [["Cu", "2a", 0, 0, 0], ["Cu", "4k", 0.25, 0.25, 0.7664], ["Os", "2d", 0, 0, 0.5], ["Cl", "4g", 0, 0.2307, 0], ["Cl", "4h", 0, 0.2379, 0.5], ["Cl", "8l", 0.2332, 0.0095, 0.729]], "relaxed_in": "r²SCAN", "before_relaxation": {"source": "a calculated one from the Alexandria database", "space_group": "C222", "cell": {"a": 7.089, "b": 10.065, "c": 7.432}, "sites": [["Cu", "2a", 0, 0, 0], ["Cu", "4k", 0.25, 0.25, 0.7692], ["Os", "2d", 0, 0, 0.5], ["Cl", "4g", 0, 0.2256, 0], ["Cl", "4h", 0, 0.2335, 0.5], ["Cl", "8l", 0.2329, 0.0115, 0.724]]}}, "notes_on_the_results": {"notes": ["The states at the Fermi level are averaged over about 0.1 eV. Its bands overlap so little that this average may be what gives it most of them, so they and the Sommerfeld coefficient are only rough.", "Through its 6 Cl, Cu1 shares edges with 4 Cu and 2 Os. Through its 6 Cl, Cu2 shares edges with 2 Cu and 2 Os, and corners with 4 Cu (Cu–Cl–Cu 171 to 175°). Through its 6 Cl, Os shares edges with 6 Cu.", "It has no gap, as the valence and conduction bands overlap, by at least 0.15 eV.", "With spin–orbit coupling it has no gap, as the valence and conduction bands, of both spins together, overlap by at least 0.12 eV. Without it there is none, as they overlap by at least 0.15 eV. The two overlaps come from different k-points, so a change in them needn't all be the coupling's."]}, "run_times": {"relaxation_and_ground_state": ["The learned potential PET-MAD, first guess at the structure, which DFT may not use (12 atoms): 11 s on 4 vCPUs (Intel Xeon).", "r²SCAN single point, 7 runs (12 atoms): from 23 s (128 k-points, light settings) to 55 s (128 k-points, spin-polarised, light settings) on 4 vCPUs (Intel Xeon), summing to 4.6 min.", "r²SCAN single point, 14 runs (spin-polarised): from 14 s (12 atoms, 180 k-points, light settings) to 4.0 min (24 atoms, 192 k-points) on 16 vCPUs (Intel Xeon), summing to 15 min.", "r²SCAN relaxation, 3 runs (spin-polarised): from 26 s (12 atoms, 144 k-points, 5 steps) to 3.4 min (24 atoms, 72 k-points, 8 steps) on 16 vCPUs (Intel Xeon), summing to 5.8 min.", "r²SCAN single point with band energies, 4 runs (12 atoms, 384 k-points, spin-polarised): from 29 s (bands at 26 k-points) to 68 s (bands at 172 k-points) on 16 vCPUs (Intel Xeon), summing to 2.9 min.", "r²SCAN single point with density of states (12 atoms, 64 k-points, 512-point k-mesh for the density of states, spin-polarised): 36 s on 16 vCPUs (Intel Xeon).", "r²SCAN+SOC single point with density of states (12 atoms, 64 k-points, 512-point k-mesh for the density of states): 74 s on 16 vCPUs (Intel Xeon).", "r²SCAN+SOC single point with band energies (12 atoms, 64 k-points, bands at 16 k-points): 42 s on 16 vCPUs (Intel Xeon).", "Together these used 7.4 vCPU-hours."]}}